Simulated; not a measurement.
{"step": "Ir(acac)(CO)2* + O* → Ir(acac)(CO)* + CO2*", "covered_by": "O*, 8 in the cell, or 5.0 a nm²", "abbreviations": {"acac": "acetylacetonate, C5H7O2"}, "face": "Ir(111)", "about": "Part of a network of reactions for the thermal atomic layer deposition of Ir on itself. The slab was cut from the crystal at rev-vdW-DF2's lattice (a = 3.859 Å), and is 11.1 Å thick, with its lowest 67% of atoms held. In rev-vdW-DF2's tests of this slab with Cl, CO and an adatom, a finer k-mesh than the energies' moved an energy of adsorption by up to 0.02 eV (1.0%), a wider cell (where the site was the same) by 0.05 eV (2.3%), and more held layers by 0.06 eV (2.9%), where the percentages are of those energies' mean size.", "method": "Plane-wave PAW DFT in our DFT code. rev-vdW-DF2 made the structures and vibrations, from starts that learned potentials proposed, and r²SCAN+rVV10, optB88-vdW and RPBE are single points on those structures. optB88-vdW is close kin to rev-vdW-DF2, so their agreement shows little. RPBE has no dispersion, so it binds large fragments too weakly, to the slab and to each other. A star marks what is adsorbed. Energies are electronic, with no zero-point energy unless they say so. PET-MAD ran with D3 dispersion. The slab is Ir150, with its lowest 100 atoms held, in a cell of 1.61 nm² by 30 Å, with a dipole correction. Its k-mesh is 2×2 shifted for structures and 3×3 shifted for energies, which are extrapolated from a Gaussian smearing of 0.2 eV. Each energy had a search for lower electronic states. rev-vdW-DF2's also tested for a magnet, and the other methods have spin only where it found one. In a bond or a structure the slab's atoms are marked (s) and the layer's (l), and z is from the slab's highest atom under the layer alone. Atoms count as bonded within 1.22 times the sum of their covalent radii plus 0.1 Å, and hollows of different stacking aren't told apart. Wavenumbers are with the slab held still, so by the reduced mass the stretch of a bond to one of its atoms is too low, by up to about half where that atom is much the lighter. The layer is held still too, so the stretch of a heavy atom's bond to one of its light atoms can be several times too low. The layer's copies are spectators, and whatever the equation names is added to them. Every structure has that same count, which stay whole on the slab but are arranged anew, and its energy is taken against the layer alone, as its own search arranged it, which needn't be the lowest way. What is added can squeeze the spectators into the rest of a small cell, which can cost more than on a wide face at this coverage. Only a metal atom that is added, bare or in a complex, may bond to spectators, and not if one of its ligands is their like. Any other bond to one counts as another species, and so as another step. Whether such a layer would form, or last at a process's temperature, isn't tested here. Each reactant and product is at its lowest found, in a cell of its own with the whole layer. But Ir(acac)(CO)2* was sought by landing the free molecule, so a lower form may lie behind a barrier. A path may pass through such a form, and the values still count from the given one.", "the_layer_alone_in_rev-vdW-DF2": {"copies_by_their_bonds": {"O to 3 Ir": 8}}, "search": "The learned potential PET-MAD began 36 scans and 80 guesses with the bonds half made, tried tops in 96 further arrangements of the spectators, and refined the lowest. DFT tried 3 of its lowest paths, and a lower one may exist. Moves between sites, of the spectators too, are taken to be faster than the step.", "known_errors": ["Against 15 barriers of small molecules on Ru, Rh, Ir and NiAl, derived from measurements (three are those of functionals that match molecular beams, one of them RPBE), the mean absolute error was 0.41 eV (46% of the mean size) in rev-vdW-DF2, 0.50 (55%) in r²SCAN+rVV10, 0.35 (39%) in optB88-vdW and 0.16 (18%) in RPBE. On average rev-vdW-DF2 put the 7 from the gas 0.56 eV (77%) too low, the 5 splittings on the surface 0.29 eV (31%) too low and the 3 recombinations 0.28 eV (22%) too high. In rev-vdW-DF2, 29 differences between them of over 0.2 eV (0.87 on average) were 58% off, and 86% had the right sign. So rev-vdW-DF2 missed our pass mark (0.2 eV and 25%, with differences under 50% off and 85% right in sign). RPBE met it. Trends between faces are barely tested. No measured case had a halogen, a precursor or a large ligand, or was on Mo or a silicide.", "In all 26 whole reactions that were checked against tabulated enthalpies (of metal halides, carbonyls and RuO₄), all four methods put the way from the gaseous precursor to the film too far uphill, by a mean 1.6 to 1.9 eV a molecule (47% to 57% of the mean size). Their spread doesn't show this error, and how it's shared among the steps is unknown.", "That check is of clean faces. Among spectators only two values were checked, water's binding among O on Ru and CO's barrier to burning among O on Rh (with 0.44 of a layer, against the measured 0.5), and the mean absolute error was 0.18 eV (20% of the mean size) in rev-vdW-DF2, 0.33 (37%) in r²SCAN+rVV10, 0.18 (21%) in optB88-vdW and 0.27 (30%) in RPBE. These are too few for a pass.", "A lower arrangement may exist. A fragment that is no step's reactant has seldom had such a start.", "Of 161 random states and tops on covered faces, a search twice as long from another seed found one lower by over 0.1 eV for 29 (18%), by 1.12 eV at most, and only a higher one for 25. It found one for 1 of the 2 that had none.", "In 14 random cases with no spin in the narrower cells, VASP's r²SCAN+rVV10 gave the saddles' heights over their two ends within 0.008 eV of this program's on average (1.0% of their mean size), and 0.04 eV at worst."], "outcome": "The top is a saddle that was converged on DFT's forces, with a negative curvature along its mode. DFT relaxations from its two sides gave the structures before and after it. Those could stop at 0.05 eV/Å, so either may be a shelf and no true minimum. It's the highest point of a path of several stages, not all of which DFT followed.", "top_above_the_reactants_eV": {"covered": {"rev-vdW-DF2": 1.72, "r²SCAN+rVV10": 1.8, "optB88-vdW": 1.78, "RPBE": 2.33, "range": "0.61 eV, 32% of their mean size (0.08 eV without RPBE)"}, "clean": {"r²SCAN+rVV10": 1.59, "optB88-vdW": 1.56, "RPBE": 2.08}}, "rates": {"about": "By transition-state theory, at kT/h over the highest in free energy of the top and the two sides, with no tunnelling, diffusion or count of equivalent paths. Where two fragments meet, a constant is per site, and is to be multiplied by both coverages. The adsorbate's atoms vibrate harmonically on a rigid slab, with imaginary modes and those under 50 cm⁻¹ raised to that, which understates the entropy of what is loosely bound. They leave out the layer's own vibrations and the entropy of its arrangements. The products apart have no energy here, so no rise to them is counted.", "°C": [200, 300, 400], "forward": {"rev-vdW-DF2_zero_point_change_to_the_top_eV": -0.05, "rev-vdW-DF2_prefactor_over_the_top_at_300_°C_per_s": "2.2e+11", "log10_rate_constant_per_s": {"rev-vdW-DF2": [-6.5, -3.4, -1.2], "r²SCAN+rVV10": [-7.3, -4.1, -1.8], "optB88-vdW": [-7.1, -3.9, -1.6], "RPBE": [-12.9, -8.7, -5.7], "range": [6.4, 5.3, 4.5], "range_without_RPBE": [0.8, 0.7, 0.6]}}}, "in_rev-vdW-DF2": {"apart": {"Ir(acac)(CO)2*": "Ir to 3 Ir; C to 1 Ir (×2)", "O*": "O to 3 Ir"}, "along_the_path": {"before": {"eV_against_the_top_on_the_structures_mesh": -0.31, "parting_Ir1–C18_Å": 2.13, "forming_C18–O20_Å": 2.74, "bonded": "Ir to 3 Ir; C to 1 Ir (×3); O to 1 Ir (×2)"}, "top": {"eV_against_the_top_on_the_structures_mesh": 0.0, "parting_Ir1–C18_Å": 2.14, "forming_C18–O20_Å": 1.94, "bonded": "Ir to 3 Ir; C to 1 Ir (×3); O to 1 Ir (×2)"}, "after": {"eV_against_the_top_on_the_structures_mesh": -1.01, "parting_Ir1–C18_Å": 2.07, "forming_C18–O20_Å": 1.25, "bonded": "Ir to 3 Ir; C to 1 Ir (×2); O to 1 Ir (×2)"}}, "at_the_top": {"bonds_to_the_slab_Å": {"Ir1–Ir(s)": [2.68, 2.79, 3.01], "C8–Ir(s)": [2.18], "C10–Ir(s)": [2.2], "O15–Ir(s)": [2.07], "C18–Ir(s)": [2.07], "O20–Ir(s)": [1.84]}, "own_bonds_Å": {"C2–C6": 1.5, "Ir1–O7": 2.06, "C6–O7": 1.27, "C6–C8": 1.45, "C8–C10": 1.51, "C10–C11": 1.52, "Ir1–O15": 2.12, "C10–O15": 1.43, "Ir1–C16": 1.83, "C16–O17": 1.15, "Ir1–C18": 2.14, "C18–O19": 1.19}, "bader_charge_e": -0.72, "bader_charges_e": {"Ir1": 0.78, "C2": 0.01, "C6": 0.78, "O7": -1.06, "C8": -0.11, "C10": 0.37, "C11": 0.03, "O15": -0.95, "C16": 1.0, "O17": -1.07, "C18": 0.92, "O19": -1.06, "O20": -0.65}, "work_function_eV": {"the_layer_alone": 6.11, "with_it": 5.51}, "wavenumbers_cm-1": "379i 58 68 77 88 109 117 127 134 142 160 182 195 209 243 247 264 280 315 332 385 398 414 429 454 494 535 538 558 591 610 671 679 776 856 930 962 979 999 1011 1060 1145 1181 1331 1342 1349 1393 1413 1421 1424 1467 1746 2026 2912 2923 2940 2999 3008 3035 3056", "to_the_nearest_spectators_Å": ["H5–O(l) 2.59", "O17–O(l) 2.90", "H13–O(l) 2.93"], "structure_Å": "Ir1 0.00 0.00 2.24; C2 3.00 -2.81 3.53; H3 3.45 -2.52 4.50; H4 2.21 -3.55 3.73; H5 3.79 -3.25 2.91; C6 2.41 -1.58 2.91; O7 1.23 -1.29 3.26; C8 3.25 -0.79 2.02; H9 4.30 -1.06 2.18; C10 3.12 0.71 1.94; C11 3.81 1.51 3.03; H12 3.36 1.26 4.01; H13 4.89 1.28 3.06; H14 3.69 2.59 2.86; O15 1.75 1.13 1.85; C16 -1.43 -0.92 2.91; O17 -2.26 -1.51 3.46; C18 -1.29 1.70 2.06; O19 -2.04 2.03 2.92; O20 -0.09 3.20 1.79; Ir(s) 1.39 1.11 -0.19; Ir(s) -0.03 -1.28 -0.12; Ir(s) -1.40 1.10 0.09; Ir(s) 2.77 -1.32 -0.04; Ir(s) 4.02 1.08 -0.04; Ir(s) 0.00 3.44 -0.03; O(l) 5.45 -4.32 1.24; O(l) -4.05 -2.01 1.23; O(l) 6.71 2.69 1.25"}}, "notes": ["Some of the clean face's values are from a cell of another width."], "doubts": ["Some of these results are doubtful; see the notes after them."], "notes_on_the_results": {"doubts": ["Past the top the new bond has formed, but the products are still joined. DFT didn't follow the rest of the way, so the barrier may be too low.", "On the clean face, past the top the new bond has formed, but the products are still joined. DFT didn't follow the rest of the way, so the barrier may be too low."]}, "run_times": ["a search for a fragment's layers with the learned potential PET-MAD (179 atoms): 2,130 s on 16 vCPUs (AMD EPYC).", "anneals by molecular dynamics, and relaxations with a learned potential, and not DFT (158 atoms): 141 s on one shared H100.", "relaxations with a learned potential, and not DFT (158 atoms): 1 s on one shared H100.", "rev-vdW-DF2 relaxation of a slab in our DFT code, 4 runs (158 atoms): 162 to 243 s each on 16 vCPUs (AMD EPYC).", "a run of our DFT code that needed more memory, 3 runs (158 to 178 atoms): 214 to 537 s each on 16 vCPUs (AMD EPYC, Intel Xeon).", "rev-vdW-DF2 single point on a slab in our DFT code, with a search for lower electronic states, 3 runs (158 to 178 atoms): 683 to 1,014 s each on 32 vCPUs (AMD EPYC).", "a search for a fragment's poses with the learned potential PET-MAD (169 atoms): 3,458 s on 16 vCPUs (AMD EPYC).", "a search for a step's saddles with the learned potential PET-MAD, 2 runs (170 to 178 atoms): 5,763 to 12,128 s each on 16 vCPUs (AMD EPYC, Intel Xeon).", "a search for a fragment's poses among spectators with the learned potential PET-MAD (177 atoms): 1,438 s on 16 vCPUs (AMD EPYC).", "rev-vdW-DF2 search for a saddle and its ends in our DFT code, with the learned potential PET-MAD choosing the steps (178 atoms): 5,672 s on 16 vCPUs (AMD EPYC).", "r²SCAN+rVV10 single point on a slab in our DFT code, with a search for lower electronic states, 2 runs (158 to 178 atoms): 910 to 1,498 s each on 16 vCPUs (AMD EPYC, Intel Xeon).", "optB88-vdW single point on a slab in our DFT code, with a search for lower electronic states, 2 runs (158 to 178 atoms): 325 to 452 s each on 16 vCPUs (AMD EPYC).", "RPBE single point on a slab in our DFT code, with a search for lower electronic states, 2 runs (158 to 178 atoms): 229 to 292 s each on 16 vCPUs (AMD EPYC, Intel Xeon).", "rev-vdW-DF2 single point on a slab in our DFT code, with a search for lower electronic states (158 atoms): 134 s on 16 vCPUs (AMD EPYC).", "rev-vdW-DF2 force constants of an adsorbate by finite differences in our DFT code, 4 runs (178 atoms): 2,086 to 3,901 s each on 16 vCPUs (AMD EPYC)."]}